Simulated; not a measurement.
{"material": "amorphous Si₁O₁.₇₁N₀.₁₉ on monolayer WS₂", "family": "amorphous insulators on monolayer channels", "design": {"channel": "WS2", "host": "Si", "guest": null, "share": 0.2, "nitrogen": 0.1}, "what": "band alignment of amorphous Si₁O₁.₇₁N₀.₁₉ and monolayer WS₂, as the mean of 16 stacks", "method": "A stack is periodic, with one perfect trigonal prismatic sheet of 12 formula units between the two faces of a film of the insulator. The film was melted and quenched alone by the learned potential PET-MAD, with every mass set to 25 u, and four hydrogens on each face, which extra anions balance (two H₂O in an oxide). Restraints kept it within 21 Å, the anions apart, and each hydrogen on an anion near its face. That potential, with D3's dispersion, laid the sheet on the film and set the stack's height. Then r²SCAN+rVV10 relaxed its atoms for up to about eight steps at Γ, and r²SCAN at one other k-point lined up the sheet and the film's middle by the potentials at their atoms. The insulator's edges are medians over 6 cells of the glass alone, which PET-MAD quenched and r²SCAN relaxed. They are from PBE0 with 1/ε∞ of exact exchange, in one snapshot of PET-MAD's zero-point and 300 K vibrations. The sheet is cut from the 2H crystal, as r²SCAN+rVV10 relaxes that. Its edges are the free sheet's in HSE06, each moved as spin–orbit coupling moves r²SCAN's. The code is our DFT code, but for the crystal, the spin–orbit shifts and the glass's ε∞, which are VASP's. The optical permittivity is from r²SCAN in VASP.", "check_against_measurements": {"summary": "This method failed its check, against 20 barriers for holes by photoemission on MoS₂ and WS₂ of one or more layers. A change of insulator was 1.31 eV off (root mean square), where 0.5 was allowed and predicting no change gives 1.28. The values were 1.0 eV off, and the worst, one each of TiO₂ and ZnO, 2.5 eV. Three changes of channel on silica were 0.95 eV off, against 0.57. Six conduction edges by internal photoemission were from 0.4 eV too low to 1.4 eV too high. These figures are from before hydrogen was tethered to the anions in the melt. The channel's gap, which the barrier for electrons subtracts, is unchecked, as are the density, the permittivity and the bonds.", "properties": {}}, "caveats": ["The barriers rest on the dipoles of the film's faces, which the potential and the assumed amount of hydrogen set, and the standard errors leave that out. The potential feels no long-range field, and nothing keeps a film unpolarised. So a stack's barriers are for the film's middle, between faces whose own can differ by 2 eV. An insulator that is grown on a sheet may meet it quite differently, and its screening of the sheet's gap isn't included.", "A stack has a gap if r²SCAN gives it over 0.3 eV at its one k-point. The others are averaged in, and the mean is unsound if they are the majority.", "By our own rule, a cell is partly crystallised if its cations' strongest Bragg peak is over half a perfect crystal's. Glassy ones have 0.15 to 0.4 of it, and some lie between.", "The hybrid's gaps of these glasses can miss those of real films by about 2 eV either way. Silica's is 9.9 eV against a measured 8.9 (Afanas'ev and Stesmans, 2000).", "The quick quench leaves defects in some films, such as molecules of water, or silicon with under four anions."], "against_photoemission": "This very pair wasn't compared. In the check's SiO₂ on monolayer WS₂, the barrier for holes is 0.97 eV above one group's measured value. In the check's SiO₂ on multilayer WS₂, the insulator's conduction edge over the channel's valence edge is 0.59 eV above one group's measured value, and the barrier for holes is 0.85 eV above one group's measured value. Nitrogen moves the valence edge, and this design may miss by another amount.", "percent_of_stacks_with_a_gap": 87.5, "channel_gap_ev": 2.09, "values": {"electron_barrier_ev": 2.929, "hole_barrier_ev": 3.527, "insulator_gap_ev": 8.546, "density_g_cm3": 2.292, "optical_permittivity": 2.27}, "standard_errors_of_sampling": {"electron_barrier_ev": 0.179, "hole_barrier_ev": 0.239, "insulator_gap_ev": 0.257, "density_g_cm3": 0.049, "optical_permittivity": 0.028}, "standard_deviation_between_stacks_ev": 0.63, "with_the_glass_edges_from": {"r2scan": {"electron_barrier_ev": 1.834, "hole_barrier_ev": 1.309}, "hse06": {"electron_barrier_ev": 2.101, "hole_barrier_ev": 2.082}, "dielectric_dependent_pbe0_at_rest": {"electron_barrier_ev": 3.079, "hole_barrier_ev": 3.606}}, "partly_crystallised_but_counted_with_the_rest": {"stacks": "0 of 16", "cells_of_the_glass": "0 of 6"}, "estimate_for_four_sheets": {"how": "No such stack was calculated. Four free sheets' edges are placed by the potentials at their outermost sheet's atoms, in the monolayer's line-up. They are from a 6×6 k-mesh, which can widen the gap by about 0.1 eV.", "electron_barrier_ev": 2.964, "hole_barrier_ev": 3.908, "channel_gap_ev": 1.674}, "definitions": "The barrier for holes is the channel's valence edge less the insulator's, and that for electrons is the insulator's conduction edge less the channel's. By our own rule, the glass's valence edge passes over one filled level for every 20 anions, which in oxides usually puts it 0.2 to 0.7 eV under the highest, and with nitrogen can put it further. Its conduction edge passes over up to as many empty levels that are spread over fewer than ten atoms.", "run_times": ["r²SCAN and HSE06 on the channel in our DFT code, 2 runs (3 to 12 atoms): 22 to 28 s each on 16 vCPUs (AMD EPYC, Intel Xeon).", "melt, quench and vibrations of the glass with PET-MAD, 6 runs (119 atoms): 1,652 to 2,579 s each on 4 vCPUs (AMD EPYC).", "r²SCAN relaxation of the glass in our DFT code, 6 runs (119 atoms): 101 to 241 s each on 16 vCPUs (AMD EPYC, Intel Xeon).", "levels of the glass in our DFT code, once with HSE06 and twice with dielectric-dependent PBE0, 6 runs (119 atoms): 208 to 285 s each on 16 vCPUs (AMD EPYC).", "melt and quench of the film with PET-MAD, 16 runs (140 atoms): 854 to 2,602 s each on 4 vCPUs (AMD EPYC, Intel Xeon).", "relaxation of the sheet on the film with PET-MAD and D3, 16 runs (176 atoms): 297 to 1,273 s each on 4 vCPUs (AMD EPYC, Intel Xeon).", "r²SCAN+rVV10 relaxation of the stack in our DFT code, 16 runs (176 atoms): 55 to 198 s each on 16 vCPUs (AMD EPYC)."]}